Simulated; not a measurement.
{"formula": "CsCoRu2O8", "space_group": "R-3", "property": "relaxed structure and formation energy", "method": {"name": "r²SCAN+U (U = 2.3 eV on Co)", "program": "dft", "known_error": "On oxides and halides with a U in our tests, it missed measured formation enthalpies by 0.03 eV per atom and volumes by 1% on average. Its competing phases and elements may have used any of our builds. Put on one zero, their energies agreed within 0.13 meV per atom in nine of ten, but about one magnetic run in fifty ended in another state."}, "notes": ["A learned potential took the relaxation's first steps, and DFT finished it. No distortion of lower symmetry was looked for, except any that an order of spins or orbitals brings, so the crystal may be unstable against one.", "The hull is built from a list of measured and predicted phases of these elements, in the same method. Most of those were relaxed by a learned potential and then loosely by DFT, which in a few left the potential's cell as it was.", "The energies of the metals with a U, and of O₂, F₂ and Cl₂, each have a shift that is fitted to measured formation enthalpies.", "The states at the Fermi level are averaged over about 0.1 eV.", "A label such as O1 counts that element's sites, in the structure's order.", "The formation energy is relative to bcc Cs, Co's fitted energy, hcp Ru and O₂'s fitted energy.", "Our list of phases has no other structure of this formula, so none was compared.", "The calculation leaves out spin–orbit coupling, which is strong on Ru, and can change or remove the moments, and with them the order and any gap.", "r²SCAN+U can choose the wrong magnetic order, or give one to a crystal that really has none."], "caution": "Some of these results are doubtful; see the notes after them.", "values": {"formation_energy_eV_per_atom": -1.173, "energy_above_hull_meV_per_atom": 86, "band_gap_eV": 0.0, "states_at_fermi_level_per_eV_per_atom": 0.67, "unenhanced_sommerfeld_coefficient_mJ_per_K2_per_mol_of_atoms": 1.58, "density_g_per_cm3": 4.26, "volume_Å3_per_atom": 16.95, "magnetic_order": "ferrimagnetic", "kind_of_order_is_decided_in_this_method": false, "net_moment_μB_per_formula_unit": 0.0, "dimensions_of_bonding": 3, "is_polar": false, "nearest_neighbours_Å": {"Ru–O": 1.73, "Co–O": 2.03, "Cs–O": 3.14}, "neighbours": {"Cs": "12 O (6 at 3.14 and 6 at 3.67 Å)", "Co": "6 O at 2.03 Å [CoO₆ octahedron]", "Ru": "4 O (1 at 1.73 and 3 at 1.76 Å) [RuO₄ tetrahedron]", "O1": "1 Ru at 1.73 Å and 3 Cs at 3.14 Å", "O2": "1 Ru at 1.76 Å, 1 Co at 2.03 Å (Ru–O–Co 131°) and 1 Cs at 3.67 Å"}, "shortest_distances_of_other_pairs_Å": {"Co–Ru": 3.45, "Cs–Ru": 3.99}, "lowest_mixture_of_other_formulas": [{"formula": "CsRuO4", "space_group": "Pnma", "share_of_atoms": 0.5, "formation_energy_eV_per_atom": -1.333, "structure_is_by_analogy": true}, {"formula": "CoRu2O6", "space_group": "P4_2/mnm", "share_of_atoms": 0.375, "formation_energy_eV_per_atom": -1.24, "structure_is_by_analogy": true}, {"formula": "Co3O4", "space_group": "Fd-3m", "share_of_atoms": 0.097, "formation_energy_eV_per_atom": -1.309, "structure_is_from": "the Materials Project"}, {"formula": "O2", "share_of_atoms": 0.028}], "energy_above_that_mixture_meV_per_atom": 86}, "structure": {"cell": {"a": 5.211, "c": 25.945}, "sites": [["Cs", "3a", 0, 0, 0], ["Co", "3b", 0, 0, 0.5], ["Ru", "6c", 0, 0, 0.2321], ["O", "6c", 0, 0, 0.2989], ["O", "18f", 0.0017, 0.3625, 0.1216]], "relaxed_in": "r²SCAN+U (U = 2.3 eV on Co)", "before_relaxation": {"source": "a calculated one from the Alexandria database", "space_group": "R-3", "cell": {"a": 5.289, "c": 27.248}, "sites": [["Cs", "3a", 0, 0, 0], ["Co", "3b", 0, 0, 0.5], ["Ru", "6c", 0, 0, 0.2309], ["O", "6c", 0, 0, 0.2956], ["O", "18f", 0.004, 0.3726, 0.1232]]}}, "notes_on_the_results": {"notes": ["Through its 6 O, Co shares corners with 6 Ru. Through its 4 O, Ru shares corners with 3 Co. That count leaves out Cs.", "The magnetic order is undecided, since the states that were compared may fill their orbitals differently.", "A distortion to a lower symmetry strains the crystal by up to 2.0% and shifts atoms by up to 0.05 Å, which is averaged out in the structure that is given.", "Occupations of the d shells' natural orbitals, out of 1 for each spin, with U = 2.3 eV on Co: Co, majority 0.99 × 3, 0.96 × 2 and minority 0.96, 0.95, 0.15 × 2, 0.08.", "The electrons with a U may settle in several states, and this is the lowest that a search found in this cell.", "Its Fermi level lies about 0.1 eV below a gap of about 0.6 eV, with 1 hole between them for every 12 atoms.", "The crystal comes out as a metal with its U, which suits insulators: a U favours moments, and an order of charges or orbitals that would open a gap can be missed."]}, "run_times": {"relaxation_and_ground_state": ["The learned potential PET-OMat, first guess at the structure, which DFT may not use (12 atoms): 6 s on 4 vCPUs (AMD EPYC).", "r²SCAN+U single point, 11 runs (12 atoms): from 9 s (196 k-points, light settings) to 31 s (60 k-points, spin-polarised) on 4 vCPUs (Intel Xeon), summing to 3.2 min.", "r²SCAN+U single point, 33 runs (spin-polarised): from 5 s (12 atoms, 108 k-points, light settings) to 88 s (24 atoms, 280 k-points) on 16 vCPUs, summing to 11 min.", "r²SCAN+U search for the lowest filling of the orbitals, 3 runs (12 atoms, spin-polarised, light settings): from 15 s (18 k-points) to 73 s (16 k-points) on 4 vCPUs (Intel Xeon), summing to 2.6 min.", "r²SCAN+U relaxation, 10 runs: from 7 s (12 atoms, 196 k-points, 7 steps) to 1.7 min (12 atoms, 196 k-points, spin-polarised, 14 steps) on 16 vCPUs, summing to 5.5 min.", "r²SCAN+U single point with band energies, 2 runs (12 atoms, 500 k-points, spin-polarised): 36 s (bands at 60 k-points) and 73 s (bands at 595 k-points) on 16 vCPUs (Intel Xeon).", "Together these used 5.3 vCPU-hours."]}}